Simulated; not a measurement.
{"formula": "Ge", "space_group": "P6_3/mmc", "property": "lattice thermal conductivity", "of": {"temperature_K": 600}, "method": {"name": "the phonons' Boltzmann equation with three-phonon, four-phonon and isotope scattering but none by electrons, and wave-like tunnelling between branches, on forces from r²SCAN", "program": "The DFT code, phono3py 4.13 and FourPhonon 1.3, with our own scripts for the force constants", "known_error": "In our test of r²SCAN near 300 K on 44 crystals that are bonded in three dimensions, it lay typically 13% above single crystals' measured values and 50% above polycrystals', and one in ten was off by a factor of 2. None of those was a metal or a magnet, or held hydrogen."}, "notes": ["The conductivity is a mean over directions, for the perfect lattice as it is at 0 K, whether or not that survives to this temperature.", "The force constants were fitted to the forces in 84 randomly displaced supercells.", "In r²SCAN the crystal has no gap, or one of under 0.1 eV. Heat that electrons carry, which is most of a good metal's, is left out, and so is their scattering of phonons. In our test, InAs, InSb and black phosphorus, whose calculated gaps are under 0.1 eV, came within 13% of their measured conductivities. Cu, TiC and θ-TaN came within 15% of the lattice's part in published calculations that have that scattering, but W was 4 times as high. Al was about 2 to 3.5 times as high as published even without it. TiN, HfN, TaC and NbC, which were checked for their high values, were 4 to 9 times as high as published lattice parts.", "The strongest bonds set the cubic forces' share, which says little of a loosely held atom.", "The carriers' medians are weighted by the heat that each mode carries, and that of the free path needn't be the product of the other two. These medians follow whichever modes still carry the heat, so more scattering can raise them.", "Branches are counted from the lowest at each wavevector.", "The phonons' mesh has 3,971 wavevectors, and a listed mode's share of the heat is that of all its equivalent wavevectors together. The modes nearest Γ also stand for the longer waves that the mesh misses, so their shares, and those of the lowest frequencies, depend on the mesh. The four-phonon rates are sampled at random, so the lifetime and share of a mode that is scattered mostly that way can be far off.", "The grains' walls are taken to scatter every phonon.", "The heat capacity and the diffusivity too are the vibrations' alone.", "The supercells' electrons are smeared by 0.2 eV, which weakens any anomaly that comes from the Fermi surface.", "Wavevectors q are in the reciprocal axes of the conventional cell."], "caution": "The crystal's structure or ground state is in some doubt; see the notes after the results.", "values": {"conductivity_W_per_m_K": 23, "conductivity_by_axis_W_per_m_K": {"a": 24, "b": 24, "c": 21}, "isotopically_pure_conductivity_W_per_m_K": 25, "conductivity_in_100_nm_grains_W_per_m_K": 11, "lattice_thermal_diffusivity_mm2_per_s": 13, "isochoric_heat_capacity_MJ_per_m3_K": 1.78, "heat_carriers": {"median_free_path_nm": 91, "median_speed_km_per_s": 2.8, "median_lifetime_ps": 32, "percent_of_heat_capacity_that_carries_half_the_heat": 1.9}, "frequency_below_which_heat_is_carried_cm-1": {"50%": 62, "90%": 143}, "percent_of_heat_by_frequency_cm-1": {"0 to 20": 6, "20 to 40": 25, "40 to 60": 17, "60 to 80": 15, "80 to 100": 14, "100 to 120": 7, "120 to 140": 5, "140 to 160": 3, "160 to 180": 2, "180 to 200": 1, "over 200": 5}, "percent_of_heat_by_branch": {"1": 25, "2": 23, "3": 21, "4": 9, "5": 14, "6": 2, "7 to 12": 5}, "modes_that_carry_the_most_heat": [{"branch": 3, "at": "q = (1/19, 0, 1/11)", "equivalent_wavevectors": 12, "frequency_cm-1": 34, "speed_km_per_s": 5.0, "lifetime_ps": 190, "percent_of_heat": 4.4}, {"branch": 3, "at": "q = (1/19, 0, 0)", "equivalent_wavevectors": 6, "frequency_cm-1": 27, "speed_km_per_s": 5.2, "lifetime_ps": 260, "percent_of_heat": 3.9}, {"branch": 1, "at": "q = (1/19, 0, 1/11)", "equivalent_wavevectors": 12, "frequency_cm-1": 20, "speed_km_per_s": 2.9, "lifetime_ps": 390, "percent_of_heat": 3.0}, {"branch": 2, "at": "q = (1/19, 0, 0)", "equivalent_wavevectors": 6, "frequency_cm-1": 16, "speed_km_per_s": 3.0, "lifetime_ps": 520, "percent_of_heat": 2.6}, {"branch": 1, "at": "q = (1/19, 0, 0)", "equivalent_wavevectors": 6, "frequency_cm-1": 14, "speed_km_per_s": 2.7, "lifetime_ps": 530, "percent_of_heat": 2.1}, {"branch": 2, "at": "q = (1/19, 0, 1/11)", "equivalent_wavevectors": 12, "frequency_cm-1": 23, "speed_km_per_s": 3.3, "lifetime_ps": 200, "percent_of_heat": 2.1}, {"branch": 3, "at": "q = (1/19, 1/19, 1/11)", "equivalent_wavevectors": 12, "frequency_cm-1": 50, "speed_km_per_s": 4.9, "lifetime_ps": 72, "percent_of_heat": 1.3}, {"branch": 3, "at": "q = (0, 0, 1/11)", "equivalent_wavevectors": 2, "frequency_cm-1": 26, "speed_km_per_s": 5.6, "lifetime_ps": 200, "percent_of_heat": 1.1}], "heat_capacity_weighted_anharmonic_linewidth_percent_of_frequency": 1.0, "cubic_forces_at_classical_thermal_displacements_percent_of_harmonic": 21, "four_phonon_percent_of_heat_carrying_phonons_scattering": 16, "tunnelling_percent_of_conductivity": 0}, "structure": {"cell": {"a": 3.996, "c": 6.603}, "sites": [["Ge", "4f", "1/3", "2/3", 0.063]], "relaxed_in": "r²SCAN", "starting_structure": "a calculated one from the Materials Project"}, "ground_state": {"method": "r²SCAN", "program": "dft", "energy_above_hull_meV_per_atom": 16, "magnetic_order": "none"}, "notes_on_the_results": {"notes": ["The conductivity would be 21% higher without four-phonon scattering, and 3% lower in the relaxation-time approximation.", "Our own correction for the longest sound waves, which phono3py's mesh samples poorly, gives 9% of the conductivity.", "A separate calculation of its harmonic spectrum, by frozen waves, found no imaginary mode at its own wavevectors.", "The remaining notes are on the crystal's structure and ground state.", "Another structure of this formula, a measured one (COD 9011999) in space group Fd-3m, lies 15 meV per atom below the crystal.", "In r²SCAN, a gap as narrow as this crystal's is often half the real one, or less."]}, "run_times": {"this_property": ["Drawing of randomly displaced supercells: 1 s on 4 vCPUs (AMD EPYC).", "r²SCAN single point, 82 runs: from 8 s (20 atoms, 48 k-points) to 38 s (32 atoms, 80 k-points) on 16 vCPUs (AMD EPYC), summing to 21 min.", "r²SCAN single point, 6 runs (16 atoms, 48 k-points): 19 to 23 s each on 4 vCPUs, summing to 2.2 min.", "phono3py and FourPhonon, phonon Boltzmann transport with three-phonon scattering and randomly sampled four-phonon processes, after a fit of force constants to given forces (4 atoms, 3,971 three-phonon q-points): 4.3 min on 16 vCPUs (Intel Xeon).", "Together these used 6.8 vCPU-hours."]}}